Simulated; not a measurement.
{"material": "amorphous Ti₃₇Hf₃₆Al₂₇ oxide", "family": "amorphous high-κ oxides", "design": {"base": "Hf", "second": "Al", "second_percent": 27, "third": "Ti", "third_percent": 37, "fourth": null, "fourth_percent": 0, "nitrogen": 0}, "nominal_atomic_percent": {"Al": 9.42, "Hf": 12.57, "O": 65.1, "Ti": 12.91}, "method": "One cell of this glass, which learned potentials quenched from the melt and DFT then relaxed. One cell's values scatter about the glass's. Springs kept the hot anions from pairing. So fast a quench leaves more disorder than a real glass has, and the composition may really crystallise or unmix. VASP then calculated the cells in r²SCAN+rVV10 at one k-point, without spin. A cell counts as relaxed if no force is over 0.15 eV/Å. A learned potential proposes how the ions follow a strain or a field, and directions in which it slides are pinned. That can leave one cell's modulus a fifth too high. The moduli are Voigt's averages, an upper bound. Neighbours are counted within 1.32 times the cation's usual distance to its three nearest anions, and their means are over the cations. The mean bond length averages each kind of bond's median. The formation energy is from the elements' crystals and molecules, whose runs had their own cutoff and k-meshes, with no correction. The electrons' responses are plain r²SCAN's. The spectrum is of independent electrons on a finer mesh, with the empty bands raised by HSE06's shift. Tauc's line is fitted where α is 30,000 to 200,000 per cm, and no gap is given where it ends well below the cells' lowest transitions. The index is at 633 nm, from ε∞ in a finite field, with that spectrum's dispersion.", "check_against_measurements": {"summary": "Against measurements on dense films and bulk glasses of oxides and oxynitrides, this method's mean error, and its root-mean-square error in a change, were: density 1% low and 5% (45 cases); Young's modulus 18% low and 21% (29 cases); index 1% high and 3% (34 cases); dielectric constant κ 3% low and 37% (76 cases); Tauc gap 13% low and 23% (31 cases, and 1 with no value). Over amorphous materials of all sorts, they were 1% high and 2% for 50 bond lengths, and 1% high and 13% for 53 coordination numbers. No formation energy or thermal conductivity was compared.", "properties": {"density": {"bar": "met", "least_change_taken_as_resolved": "12%"}, "Young's modulus": {"bar": "missed, with an error in a change of 21% (23% among films), against a bar of 11% and 64% for predicting no change", "least_change_taken_as_resolved": "26%"}, "refractive index": {"bar": "missed, with an error in a change of 4.1% among films, against a bar of 3.5% and 19% for predicting no change", "least_change_taken_as_resolved": "7%"}, "dielectric constant κ": {"bar": "missed, with an error in a change of 37% (45% among films), against a bar of 15% and 90% for predicting no change", "least_change_taken_as_resolved": "57%"}, "Tauc gap": {"bar": "missed, with an error in a change of 23%, against a bar of 9% and 39% for predicting no change", "least_change_taken_as_resolved": "26%"}, "mean bond length": {"bar": "missed, with an error in a change of 2.7% among films, against a bar of 2% and 22% for predicting no change", "least_change_taken_as_resolved": "4%"}, "mean coordination number": {"bar": "missed, with an error in a change of 13% (15% among films), against a bar of 10% and 69% for predicting no change", "least_change_taken_as_resolved": "17%"}}}, "atoms_in_the_cell": {"Al": 10, "Hf": 13, "O": 67, "Ti": 13}, "density_g_per_cm3": 6.182, "youngs_modulus_gpa": 135.06, "mean_coordination": 5.806, "mean_bond_length_angstrom": 1.985, "formation_energy_ev_per_atom": -3.438, "static_dielectric_constant": 19.801, "refractive_index": 2.136, "tauc_gap_ev": 4.255, "bulk_modulus_gpa": 121.067, "shear_modulus_gpa": 51.39, "electronic_dielectric_constant": 4.386, "hse06_gap_between_levels_at_gamma_ev": 3.972, "failures": [], "structure_from_the_learned_potential": {"cubic_cell_side_angstrom": 10.478, "positions_angstrom": {"Al": [[4.824, 9.566, 6.404], [7.446, 3.45, 3.763], [6.097, 5.382, 9.688], [9.11, 8.734, 7.617], [7.308, 0.436, 1.865], [1.011, 7.318, 8.77], [3.438, 8.545, 0.551], [2.938, 5.493, 10.219], [0.911, 7.701, 2.979], [8.432, 6.568, 5.161]], "Hf": [[3.977, 6.317, 7.376], [1.73, 10.423, 8.205], [6.914, 6.351, 2.324], [9.93, 2.025, 6.114], [0.176, 3.838, 9.133], [2.636, 8.442, 5.211], [5.027, 0.687, 9.694], [2.171, 2.221, 4.192], [0.988, 5.202, 6.382], [3.781, 5.823, 2.72], [3.878, 3.172, 8.1], [10.233, 4.39, 3.551], [1.311, 0.203, 0.994]], "O": [[5.755, 7.01, 8.361], [3.213, 4.706, 4.332], [2.952, 1.536, 0.957], [3.988, 9.977, 4.602], [8.942, 2.736, 9.363], [9.125, 0.095, 5.296], [6.921, 4.363, 8.568], [0.886, 3.504, 5.106], [7.038, 2.54, 2.298], [3.499, 2.474, 5.818], [8.665, 7.073, 1.419], [9.108, 4.94, 10.049], [4.396, 5.057, 9.18], [4.132, 2.031, 3.289], [0.165, 7.413, 10.323], [4.499, 7.824, 6.05], [0.33, 9.023, 1.948], [9.44, 3.983, 1.727], [7.668, 7.655, 3.886], [5.061, 4.6, 6.58], [4.974, 2.724, 10.117], [1.193, 5.021, 0.254], [7.542, 9.435, 0.713], [2.137, 6.922, 6.375], [0.998, 0.909, 5.279], [6.367, 3.041, 5.053], [7.01, 0.932, 9.318], [3.291, 1.206, 8.626], [8.494, 8.098, 6.124], [8.322, 8.16, 9.159], [9.061, 2.843, 4.317], [3.627, 4.338, 1.198], [0.291, 1.31, 7.984], [1.444, 3.448, 2.654], [5.536, 0.932, 1.273], [10.16, 10.144, 10.209], [2.718, 4.614, 7.194], [2.55, 7.32, 3.526], [0.601, 2.091, 0.248], [2.252, 9.503, 10.002], [3.198, 6.851, 0.942], [1.122, 0.878, 2.899], [5.461, 4.51, 3.044], [2.714, 6.884, 8.949], [2.969, 9.71, 6.848], [10.129, 5.917, 5.011], [3.23, 9.646, 1.958], [4.939, 9.141, 10.366], [7.715, 5.326, 6.16], [8.706, 10.213, 2.997], [10.243, 3.722, 7.203], [8.575, 10.387, 7.852], [8.026, 2.252, 6.844], [8.072, 5.132, 3.551], [8.459, 1.387, 0.807], [2.303, 3.535, 9.405], [0.356, 6.121, 2.537], [6.322, 6.82, 0.285], [0.423, 8.726, 7.862], [6.619, 4.414, 0.746], [6.299, 10.134, 3.233], [0.346, 5.817, 8.177], [5.552, 9.826, 8.053], [6.447, 10.18, 5.808], [5.222, 7.133, 2.832], [0.666, 8.718, 4.469], [5.545, 2.04, 7.577]], "Ti": [[8.223, 3.291, 0.619], [4.615, 3.654, 4.949], [10.068, 5.907, 0.766], [5.25, 3.002, 1.46], [8.949, 0.933, 9.469], [7.674, 9.464, 4.547], [4.509, 0.154, 2.944], [6.905, 0.823, 7.358], [6.953, 3.924, 6.87], [2.051, 3.063, 0.873], [9.14, 8.65, 0.49], [10.382, 10.321, 3.894], [6.397, 8.222, 9.513]]}}, "structure_relaxed_by_dft": {"cubic_cell_side_angstrom": 10.479, "positions_angstrom": {"Al": [[4.735, 9.655, 6.298], [7.533, 3.368, 3.872], [5.926, 4.816, 9.957], [9.043, 8.732, 7.633], [7.306, 0.392, 1.923], [0.998, 7.322, 8.718], [3.454, 8.57, 0.452], [2.961, 5.535, 10.175], [0.898, 7.727, 2.923], [8.439, 6.551, 5.163]], "Hf": [[3.98, 6.406, 7.338], [1.696, 10.448, 8.194], [6.987, 6.274, 2.294], [9.897, 2.012, 6.16], [0.201, 3.788, 9.126], [2.552, 8.463, 5.196], [4.942, 0.808, 9.737], [2.211, 2.203, 4.21], [0.955, 5.231, 6.376], [3.758, 5.871, 2.683], [3.771, 3.184, 7.897], [10.313, 4.378, 3.546], [1.323, 0.219, 0.978]], "O": [[5.6, 7.345, 8.249], [3.236, 4.849, 4.366], [3.064, 1.528, 0.784], [3.911, 10.071, 4.591], [8.948, 2.685, 9.382], [9.137, 0.084, 5.344], [6.993, 4.479, 8.653], [0.959, 3.532, 5.095], [7.06, 2.367, 2.486], [3.538, 2.544, 5.802], [8.67, 7.013, 1.363], [9.162, 4.851, 10.11], [4.376, 5.05, 9.09], [4.13, 2.014, 3.208], [0.189, 7.404, 10.3], [4.431, 7.892, 5.947], [0.31, 9.024, 1.87], [9.554, 3.848, 1.77], [7.707, 7.605, 3.862], [5.09, 4.734, 6.539], [5.256, 2.875, 10.307], [1.244, 5.004, 0.238], [7.564, 9.372, 0.797], [2.058, 6.993, 6.403], [0.99, 0.929, 5.298], [6.37, 3.074, 5.115], [6.934, 0.869, 9.338], [3.233, 1.288, 8.572], [8.473, 8.092, 6.117], [8.301, 8.133, 9.179], [9.148, 2.809, 4.356], [3.674, 4.403, 1.15], [0.242, 1.326, 8.019], [1.56, 3.431, 2.646], [5.551, 0.879, 1.314], [10.147, 10.162, 10.194], [2.707, 4.695, 7.116], [2.541, 7.384, 3.469], [0.663, 2.1, 0.291], [2.254, 9.545, 9.964], [3.194, 6.896, 0.905], [1.188, 0.847, 2.903], [5.394, 4.406, 3.093], [2.706, 6.926, 8.933], [2.855, 9.731, 6.801], [10.13, 5.928, 4.97], [3.241, 9.647, 1.888], [4.967, 9.175, 10.271], [7.763, 5.284, 6.157], [8.697, 10.229, 3.05], [10.253, 3.719, 7.194], [8.484, 10.385, 7.832], [8.001, 2.261, 6.877], [8.092, 5.046, 3.53], [8.429, 1.335, 0.816], [2.316, 3.542, 9.352], [0.382, 6.118, 2.51], [6.194, 6.543, 0.219], [0.356, 8.746, 7.869], [6.8, 4.355, 1.018], [6.273, 10.037, 3.253], [0.345, 5.788, 8.202], [5.269, 10.232, 7.897], [6.453, 10.151, 5.809], [5.281, 7.055, 2.802], [0.602, 8.724, 4.41], [5.598, 2.314, 7.682]], "Ti": [[8.322, 3.226, 0.677], [4.666, 3.806, 4.937], [10.135, 5.893, 0.732], [5.319, 2.909, 1.712], [8.883, 0.89, 9.462], [7.685, 9.414, 4.581], [4.511, 0.099, 2.908], [6.805, 0.834, 7.391], [6.951, 3.947, 6.977], [2.155, 3.081, 0.835], [9.162, 8.634, 0.48], [10.37, 10.368, 3.93], [6.386, 8.024, 9.639]]}}, "run_times": ["melt and quench on the learned potential PET-MAD-S 1.6 (with VASP's single points, to correct its pressure), 6 runs (98 to 103 atoms): 3,355 to 3,997 s each on 4 vCPUs (Intel Xeon).", "r²SCAN+rVV10 relaxation in VASP, 6 runs (98 to 103 atoms): 530 to 2,809 s each on 16 vCPUs (AMD EPYC).", "r²SCAN response to a field in VASP, 4 runs (98 to 103 atoms): 1,004 to 3,064 s each on 16 vCPUs (AMD EPYC, Intel Xeon).", "r²SCAN+rVV10 force constants in VASP, 4 runs (98 to 103 atoms): 624 to 1,112 s each on 16 vCPUs (AMD EPYC).", "r²SCAN+rVV10 elastic constants in VASP, 6 runs (98 to 103 atoms): 994 to 2,118 s each on 16 vCPUs (AMD EPYC).", "HSE06 levels in VASP, 4 runs (98 to 103 atoms): 188 to 284 s each on 16 vCPUs (AMD EPYC).", "r²SCAN optical spectrum in VASP, 4 runs (98 to 103 atoms): 661 to 1,071 s each on 16 vCPUs (AMD EPYC, Intel Xeon)."]}